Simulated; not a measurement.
{"formula": "Ca4ZrN4", "space_group": "P-1", "property": "surface energy and band edges", "of": {"face": "(0 1 -1)", "termination": "Ca, with N at 0.28 Å and Ca at 0.39 Å beneath it as cut"}, "method": {"name": "r²SCAN on a slab, with HSE06 for the band edges that are marked so", "program": "dft", "known_error": "In our tests on ten faces, ionisation energies were on average 0.4 eV off in HSE06 and 0.8 in r²SCAN, and up to 1.1 and 1.7 too low (MgO), and seven faces' affinities 0.3 and 0.4 eV off on average, and up to 0.9 and 1.2; the surface energy is untested."}, "notes": ["The band edges are the crystal's own, and leave out the face's states in the gap.", "The cut breaks 15.8 Ca–N (2.37 to 2.63 Å) bonds per nm², for the two new faces together.", "The slab is bare and stoichiometric. A learned potential (PET-OMat) chose its cut and starting positions, from which r²SCAN relaxed it, with its middle held. A reconstruction may have been missed.", "The remaining notes are on the crystal's structure and ground state.", "The gap in r²SCAN is typically 20 to 30% too narrow, by our tests."], "caution": "Some of these results are doubtful; see the notes after them.", "values": {"surface_energy_J_per_m2": 1.05, "ionisation_energy_eV": 2.52, "electron_affinity_eV": 0.88, "ionisation_energy_hse06_eV": 2.84, "electron_affinity_hse06_eV": 0.69, "gap_at_face_eV": 1.1, "empty_surface_states_below_conduction_bottom_eV": 0.53, "tensile_surface_stress_averaged_over_directions_N_per_m": 0.7, "outer_atoms_move_out_from_slab_middle_A": {"Ca": -0.02}}, "structure": {"cell": {"a": 6.119, "b": 6.119, "c": 9.286, "alpha": 84.52, "beta": 70.74, "gamma": 68.5}, "sites": [["Ca", "2i", 0.0379, 0.248, 0.4049], ["Ca", "2i", 0.2624, 0.2439, 0.9936], ["Ca", "2i", 0.3137, 0.7291, 0.8049], ["Ca", "2i", 0.4498, 0.263, 0.5743], ["Zr", "2i", 0.1074, 0.7202, 0.2348], ["N", "2i", 0.0761, 0.4883, 0.8019], ["N", "2i", 0.1853, 0.0139, 0.6154], ["N", "2i", 0.303, 0.5138, 0.3792], ["N", "2i", 0.3106, 0.8439, 0.0432]], "relaxed_in": "r²SCAN", "starting_structure": "a calculated one from the Materials Project", "slab": {"atoms": 90, "thickness_A": 24.2, "surface_cell": {"a": 6.12, "b": 10.35, "gamma": 85.5}}}, "ground_state": {"method": "r²SCAN", "program": "dft", "energy_above_hull_meV_per_atom": 0, "magnetic_order": "none"}, "notes_on_the_results": {"notes": ["The lowest of the face's empty states lies only 1.42 eV under the vacuum level, and so may reach well outside the face."]}, "run_times": {"this_property": ["The learned potential PET-OMat, first guess at the structure, which DFT may not use (18 atoms): 9 s on 4 vCPUs (AMD EPYC).", "The learned potential PET-OMat, screening and relaxations of candidate slabs, 3 runs (at most 128 atoms): from 90 s (1 face) to 14 min (19 faces) on 16 vCPUs (AMD EPYC), summing to 18 min.", "r²SCAN relaxation in a fixed cell (54 atoms, 6 k-points, cell with vacuum, 6 steps): 32 s on 16 vCPUs (AMD EPYC).", "r²SCAN single point, 2 runs: 16 s (18 atoms, 40 k-points) and 42 s (54 atoms, 8 k-points, cell with vacuum) on 4 vCPUs.", "r²SCAN relaxation in a fixed cell, 10 runs (cell with vacuum): from 53 s (108 atoms, 2 k-points, 6 steps) to 10 min (162 atoms, 12 k-points, 8 steps) on 16 vCPUs (AMD EPYC), summing to 30 min.", "r²SCAN single point, 16 runs: from 13 s (18 atoms, 120 k-points) to 9.1 min (162 atoms, 24 k-points, cell with vacuum) on 16 vCPUs (AMD EPYC), summing to 29 min.", "r²SCAN single point with band energies, 5 runs (cell with vacuum): from 92 s (90 atoms, 8 k-points, bands at 17 k-points) to 12 min (162 atoms, 24 k-points, bands at 14 k-points) on 16 vCPUs (AMD EPYC), summing to 30 min.", "r²SCAN single point with band energies, 2 runs (18 atoms, bands at 1 k-point): 12 s (24 k-points) and 14 s (32 k-points) on 4 vCPUs (AMD EPYC).", "HSE06 single point (18 atoms, 32 k-points): 21 s on 16 vCPUs (AMD EPYC).", "HSE06 single point, 4 runs (cell with vacuum): from 63 s (54 atoms, 4 k-points) to 12 min (108 atoms, 4 k-points) on 16 vCPUs (AMD EPYC), summing to 20 min.", "Together these used 34 vCPU-hours.", "These runs were for 5 cuts of its faces together."]}}